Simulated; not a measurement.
{"formula": "Ti4CAs2", "space_group": "Pbam", "property": "plasma frequency and Fermi velocity", "method": {"name": "r²SCAN", "program": "The DFT code and BoltzTraP2 26.3.1", "known_error": "In our tests on 28 metals, its plasma frequencies missed the measured ones by 13% in the median and were mostly too high, most of all in the magnets Fe and FeSn, at 1.7 and 2.6 times the measured."}, "notes": ["BoltzTraP2 interpolated the bands from 440 irreducible k-points. The sums over the Fermi surface are at 300 K, without spin–orbit coupling. The plasma frequency is Drude's, unscreened. All electrons are taken to have one mean free path λ, which isn't calculated. Correlations that make electrons heavier are left out.", "These are the figures of the magnetic order that is given, and can change much with that order."], "caution": "The crystal's structure or ground state is in some doubt; see the notes after the results.", "structure": {"cell": {"a": 6.406, "b": 9.81, "c": 3.41}, "sites": [["Ti", "4g", 0.124, 0.191, 0], ["Ti", "4h", 0.1968, 0.9401, 0.5], ["C", "2a", 0, 0, 0], ["As", "4h", 0.0762, 0.6667, 0.5]], "relaxed_in": "r²SCAN", "starting_structure": "a calculated one from the Alexandria database"}, "values": {"plasma_frequency_eV": 1.88, "rms_fermi_velocity_1e5_m_per_s": 1.87, "resistivity_times_mean_free_path_1e-16_ohm_m2": 29.0, "lowest_plasma_frequency_eV": 1.62, "highest_plasma_frequency_eV": 2.23, "resistivity_times_mean_free_path_along_best_axis_1e-16_ohm_m2": 20.9, "resistivity_times_mean_free_path_along_worst_axis_1e-16_ohm_m2": 38.0, "spin_polarisation_of_current_percent": 29}, "ground_state": {"method": "r²SCAN", "program": "dft", "energy_above_hull_meV_per_atom": 52, "magnetic_order": "ferromagnetic", "kind_of_order_is_decided_in_this_method": false}, "notes_on_the_results": {"notes": ["The plasma frequency is 2.23 eV along c, 1.74 along b and 1.62 along a, with a root mean square of 1.88.", "The resistivity times λ is 20.9 × 10⁻¹⁶ Ω m² along c, 34.3 along b and 38.0 along a, with a harmonic mean of 29.0.", "The mean plasma frequency is 1.51 eV for the majority spin and 1.12 eV for the minority spin, which add in squares. In these sums the two spins have 0.29 and 0.30 states per eV and atom, with root-mean-square velocities of 2.14 and 1.56 × 10⁵ m/s. With one relaxation time, the current's spin polarisation is 29%, in favour of the majority spin.", "The remaining notes are on the crystal's structure and ground state.", "The magnetic order is undecided, since the lowest states are too close to rank with confidence. DFT often gives a metal weak moments that the real one lacks, so this one's may not be real."]}, "run_times": {"this_property": ["r²SCAN single point with band energies, 5 runs (14 atoms, 432 k-points, spin-polarised): from 30 s (bands at 72 k-points) to 53 s (bands at 440 k-points) on 16 vCPUs (AMD EPYC), summing to 3.5 min.", "BoltzTraP2, band interpolation and Boltzmann transport, 3 runs (14 atoms): from 4 s (16 bands, 72 irreducible k-points) to 6 s (17 bands, 440 irreducible k-points) on 4 vCPUs (AMD EPYC), summing to 14 s.", "Together these used 56 vCPU-minutes."]}}